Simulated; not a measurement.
{"formula": "Fe2RhCu", "space_group": "Cmmm", "property": "electric field gradients and quadrupole couplings", "method": {"name": "r²SCAN", "program": "dft", "known_error": "In our tests on 74 crystals, none a known magnet or with a U, 83 quadrupole couplings lay typically 10% from the measured ones, but small ones can be far off, and in four salts with nearly degenerate d orbitals Fe's Mössbauer splittings were mostly 1.6 to 3 times too large."}, "notes": ["The gradients are for atoms at rest. Vzz is the tensor's principal value of largest size. A coupling is the size of eQVzz/h, for the isotope's tabulated quadrupole moment Q (Stone, IAEA, INDC(NDS)-0833, 2021).", "The gradients are those of the magnetic state, whose order, uneven filling of the orbitals or slight distortion can give a site a gradient or an asymmetry that the structure's symmetry forbids. Where it makes a site's atoms differ, the largest is given. An NQR line leaves out the hyperfine field of that order, which would split it.", "The remaining notes are on the crystal's structure and ground state.", "r²SCAN puts the magnetic metals Cr, Fe and Co too low in energy beside many of their compounds, so one that has been made can seem unstable, most of all where that element is among its competing phases.", "r²SCAN can give a metal moments that are too large, or that the real one lacks, and can choose the wrong order."], "caution": "Some of these results are doubtful; see the notes after them.", "values": {"sites": {"Fe": {"Vzz_1e21_V_per_m2": -3.2, "asymmetry": 0.66}, "Rh": {"Vzz_1e21_V_per_m2": -3.35, "asymmetry": 0.03}, "Cu": {"Vzz_1e21_V_per_m2": -2.44, "asymmetry": 0.06, "Vzz_axis": "along a (towards a neighbouring Rh)", "isotope": "63Cu", "quadrupole_coupling_size_MHz": 13.0, "highest_NQR_line_MHz": 6.51}}}, "structure": {"cell": {"a": 5.207, "b": 7.065, "c": 2.758}, "sites": [["Fe", "4e", 0.25, 0.25, 0], ["Rh", "2c", 0.5, 0, 0.5], ["Cu", "2d", 0, 0, 0.5]], "relaxed_in": "r²SCAN", "starting_structure": "a calculated one from the Alexandria database"}, "ground_state": {"method": "r²SCAN", "program": "dft", "energy_above_hull_meV_per_atom": 123, "magnetic_order": "ferromagnetic"}, "notes_on_the_results": {"notes": ["By Löwdin's projections, Cu's d orbitals hold 9.72 electrons, and dxy + dx²−y² − (dxz + dyz)/2 − dz² is +0.02, with z along the axis of Vzz. These counts move charge from anions to cations, so they compare only between sites with like neighbours, and to about 0.03 electron. A positive imbalance makes Vzz more positive, but uneven p orbitals, which aren't counted, often outweigh it.", "At Fe and Rh, a coarser mesh of k-points may change the gradient by up to a quarter, or by 0.04 × 10²¹ V/m² where it is small.", "The remaining notes are on the crystal's structure and ground state.", "The ground state leaves out spin–orbit coupling, which is strong on Rh, and can change or remove the moments, and with them the order and any gap."]}, "run_times": {"this_property": ["r²SCAN single point with electric field gradients, 2 runs (4 atoms, spin-polarised): 37 s (7,680 k-points) and 90 s (19,360 k-points) on 16 vCPUs (AMD EPYC).", "r²SCAN single point (4 atoms, 4,056 k-points, spin-polarised): 28 s on 16 vCPUs (AMD EPYC).", "Together these used 41 vCPU-minutes."]}}